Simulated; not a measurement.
{"formula": "KCeSiS4", "space_group": "P2_1", "property": "infrared spectrum", "method": {"name": "r²SCAN+rVV10, from the harmonic vibrations at Γ and the Born charges, with those charges from Berry phases, and with the electronic permittivity in HSE06", "program": "dft", "known_error": "In our tests of r²SCAN on 200 measured infrared and Raman lines of 41 crystals, half of the frequencies were within 1.6% and nine in ten within 7%, soft ones worst, but no intensity was compared with a measurement; none of those tests was on a magnet."}, "notes": ["In our tests HSE06's electronic permittivity was 5% below the measured one in MnO, and 7 to 25% below PBEsol+U's in four oxides.", "By symmetry, the optical modes are 20A + 19B, seen in both Raman and infrared spectra.", "Only a few kinds of bond are examined in naming a mode's motion, so it may also stretch others.", "The lines are at their harmonic, transverse frequencies. Stability away from Γ wasn't calculated. Intensities are areas, averaged over directions and for a mole of the formula as it's written. A relative one has the largest as 100. Brackets give the direction of the field that is absorbed. Only the main shares of the kinetic energy are given.", "The remaining notes are on the crystal's structure and ground state.", "r²SCAN leaves the 4f electron of trivalent Ce at the Fermi level, which can make an insulator a metal. A partly filled 4f shell has several states in r²SCAN, and a calculation can end in one that is up to 0.1 eV per atom above the lowest.", "r²SCAN+rVV10 can choose the wrong magnetic order, or give one to a crystal that really has none."], "caution": "The crystal's structure or ground state is in some doubt; see the notes after the results.", "values": {"infrared_active_lines": 39, "strongest_line_cm-1": 560, "its_intensity_km_per_mol": 531, "total_intensity_km_per_mol": 2395, "highest_polar_longitudinal_frequency_cm-1": 593, "lines": [{"frequency_cm-1": 72, "symmetry": "A (∥ b)", "relative_intensity": 9, "raman_active": true, "kinetic_energy": "Ce 41%, S 34%, K 23%"}, {"frequency_cm-1": 75, "symmetry": "A (∥ b)", "relative_intensity": 1, "raman_active": true, "kinetic_energy": "K 44%, Ce 35%, S 19%"}, {"frequency_cm-1": 78, "symmetry": "B (⊥ b)", "relative_intensity": 0, "raman_active": true, "kinetic_energy": "K 63%, Ce 30%"}, {"frequency_cm-1": 81, "symmetry": "A (∥ b)", "relative_intensity": 8, "raman_active": true, "kinetic_energy": "K 48%, S 30%, Ce 18%"}, {"frequency_cm-1": 81, "symmetry": "B (⊥ b)", "relative_intensity": 0, "raman_active": true, "kinetic_energy": "K 50%, Ce 42%"}, {"frequency_cm-1": 88, "symmetry": "B (⊥ b)", "relative_intensity": 0, "raman_active": true, "kinetic_energy": "K 38%, S 37%, Ce 18%"}, {"frequency_cm-1": 89, "symmetry": "A (∥ b)", "relative_intensity": 6, "raman_active": true, "kinetic_energy": "Ce 62%, S 20%, K 16%"}, {"frequency_cm-1": 94, "symmetry": "A (∥ b)", "relative_intensity": 3, "raman_active": true, "kinetic_energy": "K 42%, Ce 26%, S 25%"}, {"frequency_cm-1": 114, "symmetry": "B (⊥ b)", "relative_intensity": 0, "raman_active": true, "kinetic_energy": "S 48%, K 33%"}, {"frequency_cm-1": 116, "symmetry": "A (∥ b)", "relative_intensity": 0, "raman_active": true, "kinetic_energy": "K 53%, S 39%"}, {"frequency_cm-1": 122, "symmetry": "A (∥ b)", "relative_intensity": 0, "raman_active": true, "kinetic_energy": "S 63%, K 34%"}, {"frequency_cm-1": 133, "symmetry": "B (⊥ b)", "relative_intensity": 7, "raman_active": true, "kinetic_energy": "S 61%, K 27%"}, {"frequency_cm-1": 135, "symmetry": "B (⊥ b)", "relative_intensity": 10, "raman_active": true, "kinetic_energy": "K 58%, S 31%"}, {"frequency_cm-1": 145, "symmetry": "A (∥ b)", "relative_intensity": 0, "raman_active": true, "kinetic_energy": "S 54%, Si 23%, K 20%", "motion": "shifts SiS₄ groups"}, {"frequency_cm-1": 151, "symmetry": "B (⊥ b)", "relative_intensity": 15, "raman_active": true, "kinetic_energy": "S 67%, Ce 22%", "motion": "stretches Ce–S"}, {"frequency_cm-1": 156, "symmetry": "A (∥ b)", "relative_intensity": 9, "raman_active": true, "kinetic_energy": "S 66%, Ce 23%", "motion": "stretches Ce–S"}, {"frequency_cm-1": 157, "symmetry": "B (⊥ b)", "relative_intensity": 57, "raman_active": true, "kinetic_energy": "S 60%, Ce 33%", "motion": "stretches Ce–S"}, {"frequency_cm-1": 159, "symmetry": "B (⊥ b)", "relative_intensity": 12, "raman_active": true, "kinetic_energy": "S 50%, Ce 30%, Si 19%"}, {"frequency_cm-1": 164, "symmetry": "A (∥ b)", "relative_intensity": 13, "raman_active": true, "kinetic_energy": "S 65%, Ce 24%", "motion": "stretches Ce–S"}, {"frequency_cm-1": 180, "symmetry": "A (∥ b)", "relative_intensity": 2, "raman_active": true, "kinetic_energy": "S 87%", "motion": "turns SiS₄ groups"}, {"frequency_cm-1": 183, "symmetry": "B (⊥ b)", "relative_intensity": 2, "raman_active": true, "kinetic_energy": "S 97%", "motion": "turns SiS₄ groups"}, {"frequency_cm-1": 198, "symmetry": "A (∥ b)", "relative_intensity": 2, "raman_active": true, "kinetic_energy": "S 93%", "motion": "bends SiS₄ groups"}, {"frequency_cm-1": 213, "symmetry": "B (⊥ b)", "relative_intensity": 2, "raman_active": true, "kinetic_energy": "S 95%", "motion": "bends SiS₄ groups"}, {"frequency_cm-1": 223, "symmetry": "A (∥ b)", "relative_intensity": 11, "raman_active": true, "kinetic_energy": "S 87%", "motion": "bends SiS₄ groups"}, {"frequency_cm-1": 231, "symmetry": "B (⊥ b)", "relative_intensity": 0, "raman_active": true, "kinetic_energy": "S 89%", "motion": "bends SiS₄ groups"}, {"frequency_cm-1": 243, "symmetry": "A (∥ b)", "relative_intensity": 8, "raman_active": true, "kinetic_energy": "S 93%", "motion": "bends SiS₄ groups"}, {"frequency_cm-1": 259, "symmetry": "B (⊥ b)", "relative_intensity": 13, "raman_active": true, "kinetic_energy": "S 95%", "motion": "bends SiS₄ groups"}, {"frequency_cm-1": 267, "symmetry": "B (⊥ b)", "relative_intensity": 19, "raman_active": true, "kinetic_energy": "S 85%", "motion": "bends SiS₄ groups"}, {"frequency_cm-1": 271, "symmetry": "A (∥ b)", "relative_intensity": 1, "raman_active": true, "kinetic_energy": "S 89%", "motion": "bends SiS₄ groups"}, {"frequency_cm-1": 288, "symmetry": "A (∥ b)", "relative_intensity": 0, "raman_active": true, "kinetic_energy": "S 90%", "motion": "bends SiS₄ groups"}, {"frequency_cm-1": 292, "symmetry": "B (⊥ b)", "relative_intensity": 16, "raman_active": true, "kinetic_energy": "S 88%", "motion": "bends SiS₄ groups"}, {"frequency_cm-1": 403, "symmetry": "A (∥ b)", "relative_intensity": 0, "raman_active": true, "kinetic_energy": "S 99%", "motion": "stretches Si–S symmetrically"}, {"frequency_cm-1": 405, "symmetry": "B (⊥ b)", "relative_intensity": 2, "raman_active": true, "kinetic_energy": "S 100%", "motion": "stretches Si–S symmetrically"}, {"frequency_cm-1": 511, "symmetry": "A (∥ b)", "relative_intensity": 67, "raman_active": true, "kinetic_energy": "Si 62%, S 38%", "motion": "stretches Si–S antisymmetrically"}, {"frequency_cm-1": 513, "symmetry": "B (⊥ b)", "relative_intensity": 7, "raman_active": true, "kinetic_energy": "Si 61%, S 38%", "motion": "stretches Si–S antisymmetrically"}, {"frequency_cm-1": 518, "symmetry": "A (∥ b)", "relative_intensity": 11, "raman_active": true, "kinetic_energy": "Si 63%, S 37%", "motion": "stretches Si–S antisymmetrically"}, {"frequency_cm-1": 527, "symmetry": "B (⊥ b)", "relative_intensity": 34, "raman_active": true, "kinetic_energy": "Si 62%, S 37%", "motion": "stretches Si–S antisymmetrically"}, {"frequency_cm-1": 560, "symmetry": "B (⊥ b)", "relative_intensity": 100, "raman_active": true, "kinetic_energy": "Si 66%, S 33%", "motion": "stretches Si–S antisymmetrically"}, {"frequency_cm-1": 560, "symmetry": "A (∥ b)", "relative_intensity": 0, "raman_active": true, "kinetic_energy": "Si 66%, S 33%", "motion": "stretches Si–S antisymmetrically"}]}, "structure": {"cell": {"a": 6.536, "b": 6.608, "c": 8.562, "beta": 107.62}, "sites": [["K", "2a", 0.2253, 0, 0.4328], ["Ce", "2a", 0.2663, 0.0172, 0.9456], ["Si", "2a", 0.2876, 0.4887, 0.1874], ["S", "2a", 0.0935, 0.4893, 0.3429], ["S", "2a", 0.1003, 0.4556, 0.9366], ["S", "2a", 0.4829, 0.7516, 0.2205], ["S", "2a", 0.4852, 0.7495, 0.7659]], "relaxed_in": "r²SCAN+rVV10", "starting_structure": "a calculated one from the Materials Project"}, "ground_state": {"method": "r²SCAN+rVV10", "program": "dft", "energy_above_hull_meV_per_atom": 0, "magnetic_order": "ferromagnetic", "kind_of_order_is_decided_in_this_method": false}, "notes_on_the_results": {"notes": ["The Born charges, as means over directions and each element's atoms, are 1.34 for K, 3.64 for Ce, 2.35 for Si and −1.83 for S. A line's dipole needn't follow from the mean Born charges, since their principal values run from 1.14 to 1.71 for K, from 2.28 to 4.69 for Ce, from 1.49 to 3.13 for Si and from −2.55 to −1.06 for S.", "The remaining notes are on the crystal's structure and ground state.", "The magnetic order is undecided, since the lowest states are too close to rank with confidence.", "The gap depends on the order: in r²SCAN+rVV10 and on the same k-points, another state, with opposed spins and no net moment, has a gap that is 0.06 eV wider.", "Beside the open 4f shell of trivalent Ce, the gap in r²SCAN+rVV10 usually opens at the 4f levels, and one of this size was typically a third of HSE06's in our tests."]}, "run_times": {"this_property": ["r²SCAN+rVV10 finite-difference Γ-point phonons with their ground state, with its SCF unconverged (14 atoms, 72 k-points, spin-polarised): 3.4 min on 16 vCPUs (AMD EPYC).", "r²SCAN+rVV10 finite-difference Γ-point phonons with their ground state (14 atoms, 72 k-points, spin-polarised): 82 min on 16 vCPUs (AMD EPYC).", "r²SCAN+rVV10 single point with Berry-phase polarisation, with its SCF unconverged, 2 runs (14 atoms, 180 k-points, spin-polarised): 3.7 to 13 min each on 16 vCPUs.", "r²SCAN+rVV10 single point with Berry-phase polarisation, 43 runs (14 atoms, 180 k-points, spin-polarised): 3.6 to 36 min each on 16 vCPUs, summing to 9.5 h.", "HSE06 single point (14 atoms, 24 k-points, spin-polarised): 19 min on 16 vCPUs (AMD EPYC).", "HSE06 DFPT permittivity and Born charges with their ground state (14 atoms, 24 k-points, spin-polarised): 74 min on 32 vCPUs (Intel Xeon).", "Together these used 223 vCPU-hours."]}}